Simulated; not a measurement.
{"formula": "Cs3La(N3)6", "space_group": "P-1", "property": "elastic stiffness", "method": {"name": "r²SCAN, from the stresses under strains of about 1% with the atoms relaxed, at 0 K", "program": "dft", "known_error": "In our tests of r²SCAN on semiconductors and insulators without moments, the bulk modulus was typically 6% from the measured one (167 crystals), and the shear modulus 4%, mostly too high (57)."}, "notes": ["The constants are the independent ones, in Voigt's notation, with x along a and y in the plane of a and b.", "The first three moduli are a polycrystal's, as Hill's means of Reuss's and Voigt's bounds, and they give the sound speeds and the Debye temperature. The hydrostatic bulk modulus is a single crystal's, in the limit of zero pressure. The minimum conductivity is Cahill's estimate of what vibrations alone would carry in the same solid fully disordered, at high temperature, and isn't the crystal's.", "An elastically stable crystal can still have unstable vibrations.", "The remaining notes are on the crystal's structure and ground state.", "r²SCAN makes azides too stable beside N₂. So an azide can seem stable though the real one would release energy by giving off N₂.", "The gap in r²SCAN is typically 20 to 30% too narrow, by our tests."], "values": {"bulk_modulus_GPa": 22.1, "shear_modulus_GPa": 7.8, "young_modulus_GPa": 20.9, "poisson_ratio": 0.34, "elastically_stable": true, "elastic_constants_GPa": {"C11": 33.1, "C12": 18.5, "C13": 17.5, "C22": 34.1, "C23": 15.9, "C33": 29.6, "C44": 8.4, "C55": 11.8, "C66": 7.0, "C14": -1.7, "C15": -4.3, "C16": 0.2, "C24": 0.4, "C25": 1.2, "C26": 0.3, "C34": -0.2, "C35": -1.2, "C36": 1.2, "C45": 1.5, "C46": 2.1, "C56": -2.5}, "density_g_per_cm3": 3.29, "hydrostatic_bulk_modulus_GPa": 21.9, "bulk_modulus_bounds_GPa": [21.9, 22.3], "shear_modulus_bounds_GPa": [7.1, 8.4], "universal_anisotropy_index": 0.96, "bulk_over_shear_modulus": 2.84, "young_moduli_along_x_y_z_GPa": [17.6, 20.9, 18.6], "linear_compressibilities_along_x_y_z_per_TPa": [13.7, 12.8, 19.2], "longitudinal_sound_speed_km_per_s": 3.14, "transverse_sound_speed_km_per_s": 1.54, "mean_sound_speed_km_per_s": 1.73, "debye_temperature_K": 196, "minimum_lattice_thermal_conductivity_W_per_m_K": 0.5}, "structure": {"cell": {"a": 9.359, "b": 9.446, "c": 10.17, "alpha": 99.76, "beta": 110, "gamma": 102.03}, "sites": [["Cs", "2i", 0.186, 0.4104, 0.1666], ["Cs", "2i", 0.2315, 0.9661, 0.3871], ["Cs", "2i", 0.2756, 0.5987, 0.6345], ["La", "2i", 0.318, 0.1094, 0.8789], ["N", "1a", 0, 0, 0], ["N", "1e", 0.5, 0.5, 0], ["N", "2i", 0.0029, 0.8202, 0.6167], ["N", "2i", 0.0154, 0.6055, 0.323], ["N", "2i", 0.0563, 0.3335, 0.7552], ["N", "2i", 0.0523, 0.9744, 0.9119], ["N", "2i", 0.1069, 0.2795, 0.4068], ["N", "2i", 0.1133, 0.9228, 0.6396], ["N", "2i", 0.1237, 0.269, 0.8338], ["N", "2i", 0.1991, 0.7056, 0.0365], ["N", "2i", 0.28, 0.7821, 0.9968], ["N", "2i", 0.3646, 0.8606, 0.9566], ["N", "2i", 0.3597, 0.1474, 0.1629], ["N", "2i", 0.3882, 0.2685, 0.7141], ["N", "2i", 0.4475, 0.0838, 0.2206], ["N", "2i", 0.4651, 0.9796, 0.7208], ["N", "2i", 0.4584, 0.7121, 0.4265], ["N", "2i", 0.4661, 0.2779, 0.6444], ["N", "2i", 0.4764, 0.3914, 0.0397]], "relaxed_in": "r²SCAN", "starting_structure": "a measured one from the Crystallography Open Database"}, "ground_state": {"method": "r²SCAN", "program": "dft", "energy_above_hull_meV_per_atom": 90, "magnetic_order": "none"}, "run_times": {"this_property": ["r²SCAN relaxation in a fixed cell for the elastic constants, 13 runs (44 atoms, 3×3×3 k-mesh): from 39 s (3 steps) to 2.7 min (8 steps) on 16 vCPUs (Intel Xeon), summing to 22 min."]}}